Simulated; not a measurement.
{"formula": "La2NiCuZn4", "space_group": "Amm2", "property": "relaxed structure and formation energy", "method": {"name": "r²SCAN", "program": "dft", "known_error": "On alloys and other crystals with few anions or none in our tests, it missed measured formation enthalpies by 0.05 eV per atom and volumes by 1.5% on average. Its competing phases and elements may have used one too. Put on one zero, their energies agreed within 0.13 meV per atom in nine of ten, but about one magnetic run in fifty ended in another state."}, "notes": ["A learned potential took the relaxation's first steps, and DFT finished it. No distortion of lower symmetry was looked for, except any that an order of spins or orbitals brings, so the crystal may be unstable against one.", "The hull is built from a list of measured and predicted phases of these elements, in the same method. Most of those were relaxed by a learned potential and then loosely by DFT, which in a few left the potential's cell as it was.", "In our tests the cohesive energies of 22 transition metals missed by 0.4 eV per atom on average, and a compound carries its elements' errors in proportion.", "The states at the Fermi level are averaged over about 0.1 eV.", "A label such as La1 counts that element's sites, in the structure's order.", "Our list of phases has no other structure of this formula, so none was compared."], "structure": {"cell": {"a": 7.239, "b": 4.229, "c": 9.771}, "sites": [["La", "2a", 0, 0, 0], ["La", "2b", 0.5, 0, 0.118], ["Ni", "2a", 0, 0, 0.2685], ["Cu", "2b", 0.5, 0, 0.8334], ["Zn", "4c", 0.1882, 0, 0.714], ["Zn", "4c", 0.3045, 0, 0.3989]], "relaxed_in": "r²SCAN", "before_relaxation": {"source": "a calculated one from the Open Quantum Materials Database", "space_group": "Amm2", "cell": {"a": 7.384, "b": 4.199, "c": 9.807}, "sites": [["La", "2a", 0, 0, 0], ["La", "2b", 0.5, 0, 0.1205], ["Ni", "2a", 0, 0, 0.2747], ["Cu", "2b", 0.5, 0, 0.8343], ["Zn", "4c", 0.1899, 0, 0.7134], ["Zn", "4c", 0.3023, 0, 0.4035]]}}, "values": {"formation_energy_eV_per_atom": -0.358, "energy_above_hull_meV_per_atom": 11, "cohesive_energy_eV_per_atom": 3.14, "band_gap_eV": 0.0, "states_at_fermi_level_per_eV_per_atom": 0.35, "unenhanced_sommerfeld_coefficient_mJ_per_K2_per_mol_of_atoms": 0.82, "density_g_per_cm3": 7.34, "volume_Å3_per_atom": 18.7, "magnetic_order": "none", "dimensions_of_bonding": 3, "is_polar": true, "nearest_neighbours_Å": {"Cu–Zn": 2.54, "Ni–Zn": 2.55, "La–Ni": 2.62, "La–Cu": 2.78}, "neighbours": {"La1": "3 Ni (1 at 2.62 and 2 at 3.10 Å), 10 Zn (2 at 3.11, 4 at 3.21 and 4 at 3.27 Å) and 2 La at 3.80 Å", "La2": "3 Cu (1 at 2.78 and 2 at 2.98 Å), 10 Zn (2 at 3.09, 4 at 3.23 and 4 at 3.33 Å) and 2 La at 3.80 Å", "Ni": "6 Zn (2 at 2.55 and 4 at 2.57 Å) and 3 La (1 at 2.62 and 2 at 3.10 Å)", "Cu": "6 Zn (2 at 2.54 and 4 at 2.62 Å) and 3 La (1 at 2.78 and 2 at 2.98 Å)", "Zn1": "1 Cu at 2.54 Å, 2 Ni at 2.57 Å, 4 Zn (1 at 2.73, 2 at 2.91 and 1 at 3.19 Å) and 5 La (1 at 3.11, 2 at 3.23 and 2 at 3.27 Å)", "Zn2": "1 Ni at 2.55 Å, 2 Cu at 2.62 Å, 4 Zn (1 at 2.83, 2 at 2.91 and 1 at 3.19 Å) and 5 La (1 at 3.09, 2 at 3.21 and 2 at 3.33 Å)"}, "lowest_mixture_of_other_formulas": [{"formula": "LaNiZn2", "space_group": "Cmcm", "share_of_atoms": 0.5, "formation_energy_eV_per_atom": -0.406, "structure_is_by_analogy": true}, {"formula": "LaCu2Zn3", "space_group": "P6/mmm", "share_of_atoms": 0.25, "formation_energy_eV_per_atom": -0.313, "structure_is_by_analogy": true}, {"formula": "LaZn2", "space_group": "Imma", "share_of_atoms": 0.188, "formation_energy_eV_per_atom": -0.4, "structure_is_from": "the Materials Project"}, {"formula": "LaCu2", "space_group": "P6/mmm", "share_of_atoms": 0.062, "formation_energy_eV_per_atom": -0.195, "structure_is_from": "the Materials Project"}], "energy_above_that_mixture_meV_per_atom": 11}, "notes_on_the_results": {"notes": ["The formation energy is relative to double hcp La, ferromagnetic fcc Ni, fcc Cu and hcp Zn.", "No lower state came from starting with parallel spins."]}, "run_times": {"relaxation_and_ground_state": ["The learned potential PET-OMat, first guess at the structure, which DFT may not use (8 atoms): 11 s on 4 vCPUs (Intel Xeon).", "r²SCAN single point, 5 runs (8 atoms): from 19 s (240 k-points, light settings) to 41 s (600 k-points) on 4 vCPUs (AMD EPYC), summing to 2.3 min.", "r²SCAN relaxation (8 atoms, 240 k-points, 6 steps): 15 s on 16 vCPUs (AMD EPYC).", "r²SCAN single point with band energies (8 atoms, 288 k-points, bands at 261 k-points): 19 s on 16 vCPUs (AMD EPYC).", "Together these used 19 vCPU-minutes."]}}